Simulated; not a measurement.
{"formula": "CsRb2RuCl6", "space_group": "R-3m", "property": "electric field gradients and quadrupole couplings", "method": {"name": "r²SCAN+rVV10", "program": "dft", "known_error": "In our tests on 74 crystals, none a known magnet or with a U, 83 quadrupole couplings lay typically 10% from the measured ones, but small ones can be far off, and in four salts with nearly degenerate d orbitals Fe's Mössbauer splittings were mostly 1.6 to 3 times too large."}, "notes": ["The gradients are for atoms at rest. Vzz is the tensor's principal value of largest size. A coupling is the size of eQVzz/h, for the isotope's tabulated quadrupole moment Q (Stone, IAEA, INDC(NDS)-0833, 2021). A site's number counts its element's sites in the structure's order.", "The gradients are those of the magnetic state, whose order, uneven filling of the orbitals or slight distortion can give a site a gradient or an asymmetry that the structure's symmetry forbids. Where it makes a site's atoms differ, the largest is given. An NQR line leaves out the hyperfine field of that order, which would split it.", "The remaining notes are on the crystal's structure and ground state.", "Without a U, the gap in r²SCAN+rVV10 of a compound with moments on an open d shell can be several times too narrow.", "r²SCAN+rVV10 can choose the wrong magnetic order, or give one to a crystal that really has none."], "caution": "The crystal's structure or ground state is in some doubt; see the notes after the results.", "values": {"sites": {"Cs": {"Vzz_1e21_V_per_m2": -12.2, "asymmetry": 0.04, "isotope": "133Cs", "quadrupole_coupling_size_MHz": 1.01, "highest_NQR_line_MHz": 0.217}, "Rb1": {"Vzz_1e21_V_per_m2": 2.12, "asymmetry": 0.19, "isotope": "87Rb", "quadrupole_coupling_size_MHz": 6.83, "highest_NQR_line_MHz": 3.44}, "Rb2": {"Vzz_1e21_V_per_m2": 2.04, "asymmetry": 0.24, "isotope": "87Rb", "quadrupole_coupling_size_MHz": 6.59, "highest_NQR_line_MHz": 3.32}, "Ru1": {"Vzz_1e21_V_per_m2": 18.2, "asymmetry": 0.15, "isotope": "101Ru", "quadrupole_coupling_size_MHz": 202, "highest_NQR_line_MHz": 60.4}, "Ru2": {"Vzz_1e21_V_per_m2": 18.3, "asymmetry": 0.08, "isotope": "101Ru", "quadrupole_coupling_size_MHz": 203, "highest_NQR_line_MHz": 60.9}, "Cl1": {"Vzz_1e21_V_per_m2": 14.6, "asymmetry": 0.28, "Vzz_axis": "towards a neighbouring Ru", "isotope": "35Cl", "quadrupole_coupling_size_MHz": 28.9, "highest_NQR_line_MHz": 14.6}, "Cl2": {"Vzz_1e21_V_per_m2": 14.5, "asymmetry": 0.11, "Vzz_axis": "towards a neighbouring Ru", "isotope": "35Cl", "quadrupole_coupling_size_MHz": 28.6, "highest_NQR_line_MHz": 14.3}}}, "structure": {"cell": {"a": 7.03, "c": 48.883}, "sites": [["Cs", "6c", 0, 0, 0.085], ["Rb", "6c", 0, 0, 0.1887], ["Rb", "6c", 0, 0, 0.3556], ["Ru", "3a", 0, 0, 0], ["Ru", "3b", 0, 0, 0.5], ["Cl", "18h", 0.1578, 0.8422, 0.5285], ["Cl", "18h", 0.1592, 0.8408, 0.9716]], "relaxed_in": "r²SCAN+rVV10", "starting_structure": "a calculated one from the Alexandria database"}, "ground_state": {"method": "r²SCAN+rVV10", "program": "dft", "energy_above_hull_meV_per_atom": 63, "magnetic_order": "ferromagnetic", "kind_of_order_is_decided_in_this_method": false}, "notes_on_the_results": {"notes": ["By Löwdin's projections, Cl1's p orbital along the axis of Vzz holds 1.65 electrons, and the two across it 1.93 each on average; Cl2's p orbital along the axis of Vzz holds 1.67 electrons, and the two across it 1.92 each on average. These counts move charge from anions to cations, so they compare only between sites with like neighbours, and to about 0.03 electron. In our tests such counts followed large changes of a gradient, but not always those of about 10%.", "The remaining notes are on the crystal's structure and ground state.", "The magnetic order is undecided, since the lowest states are too close to rank with confidence. The spins lie 7.0 Å or more apart and hardly couple, so they would be paramagnetic at all but the lowest temperatures.", "A distortion to a lower symmetry shifts atoms by up to 0.01 Å, which is averaged out in the structure that is given.", "The ground state leaves out spin–orbit coupling, which is strong on Ru, and can change or remove the moments, and with them the order and any gap."]}, "run_times": {"this_property": ["r²SCAN+rVV10 single point with electric field gradients (20 atoms, 64 k-points, spin-polarised): 9.8 min on 16 vCPUs (Intel Xeon).", "r²SCAN+rVV10 single point (20 atoms, 64 k-points, spin-polarised): 9.4 min on 16 vCPUs (Intel Xeon).", "Together these used 5.1 vCPU-hours."]}}